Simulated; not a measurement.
{"material": "amorphous Si₅₂B₃₆P₁₂ oxide", "family": "silicate glasses and oxynitrides", "design": {"base": "Si", "second": "P", "second_percent": 12, "third": "B", "third_percent": 36, "fourth": null, "fourth_percent": 0, "nitrogen": 0}, "nominal_atomic_percent": {"B": 12.5, "O": 65.28, "P": 4.17, "Si": 18.06}, "method": "One cell of this glass, which learned potentials quenched from the melt and DFT then relaxed. One cell's values scatter about the glass's. Springs kept the hot anions from pairing. So fast a quench leaves more disorder than a real glass has, and the composition may really crystallise or unmix. VASP then calculated the cells in r²SCAN+rVV10 at one k-point, without spin. A cell counts as relaxed if no force is over 0.15 eV/Å. A learned potential proposes how the ions follow a strain or a field, and directions in which it slides are pinned. That can leave one cell's modulus a fifth too high. The moduli are Voigt's averages, an upper bound. Neighbours are counted within 1.32 times the cation's usual distance to its three nearest anions, and their means are over the cations. The mean bond length averages each kind of bond's median. The formation energy is from the elements' crystals and molecules, whose runs had their own cutoff and k-meshes, with no correction. The electrons' responses are plain r²SCAN's. The spectrum is of independent electrons on a finer mesh, with the empty bands raised by HSE06's shift. Tauc's line is fitted where α is 30,000 to 200,000 per cm, and no gap is given where it ends well below the cells' lowest transitions. The index is at 633 nm, from ε∞ in a finite field, with that spectrum's dispersion.", "check_against_measurements": {"summary": "Against measurements on dense films and bulk glasses of oxides and oxynitrides, this method's mean error, and its root-mean-square error in a change, were: density 1% low and 5% (45 cases); Young's modulus 18% low and 21% (29 cases); index 1% high and 3% (34 cases); dielectric constant κ 3% low and 37% (76 cases); Tauc gap 13% low and 23% (31 cases, and 1 with no value). Over amorphous materials of all sorts, they were 1% high and 2% for 50 bond lengths, and 1% high and 13% for 53 coordination numbers. No formation energy or thermal conductivity was compared.", "properties": {"density": {"bar": "met", "least_change_taken_as_resolved": "12%"}, "Young's modulus": {"bar": "missed, with an error in a change of 21% (23% among films), against a bar of 11% and 64% for predicting no change", "least_change_taken_as_resolved": "26%"}, "refractive index": {"bar": "missed, with an error in a change of 4.1% among films, against a bar of 3.5% and 19% for predicting no change", "least_change_taken_as_resolved": "7%"}, "dielectric constant κ": {"bar": "missed, with an error in a change of 37% (45% among films), against a bar of 15% and 90% for predicting no change", "least_change_taken_as_resolved": "57%"}, "Tauc gap": {"bar": "missed, with an error in a change of 23%, against a bar of 9% and 39% for predicting no change", "least_change_taken_as_resolved": "26%"}, "mean bond length": {"bar": "missed, with an error in a change of 2.7% among films, against a bar of 2% and 22% for predicting no change", "least_change_taken_as_resolved": "4%"}, "mean coordination number": {"bar": "missed, with an error in a change of 13% (15% among films), against a bar of 10% and 69% for predicting no change", "least_change_taken_as_resolved": "17%"}}}, "atoms_in_the_cell": {"B": 14, "O": 67, "P": 4, "Si": 18}, "density_g_per_cm3": 2.169, "youngs_modulus_gpa": 44.933, "mean_coordination": 3.667, "mean_bond_length_angstrom": 1.523, "formation_energy_ev_per_atom": -2.751, "bulk_modulus_gpa": 25.738, "shear_modulus_gpa": 18.582, "failures": [], "structure_from_the_learned_potential": {"cubic_cell_side_angstrom": 11.27, "positions_angstrom": {"B": [[11.116, 8.295, 2.501], [2.273, 8.953, 2.23], [7.52, 10.791, 8.405], [2.724, 4.937, 0.847], [5.915, 10.716, 2.632], [3.742, 5.314, 9.875], [9.994, 0.746, 3.455], [2.615, 1.44, 11.095], [2.464, 9.796, 4.594], [8.243, 10.124, 3.618], [5.614, 6.948, 5.09], [3.988, 4.071, 2.809], [9.55, 8.344, 0.568], [1.323, 0.484, 3.562]], "O": [[9.243, 1.426, 2.364], [2.211, 8.25, 7.797], [9.744, 1.609, 4.753], [0.374, 3.49, 7.139], [10.197, 4.818, 2.991], [0.735, 6.065, 7.768], [9.159, 5.556, 0.627], [6.886, 5.844, 10.695], [4.924, 7.255, 1.415], [6.654, 3.067, 8.444], [5.8, 9.708, 1.685], [9.849, 8.688, 6.019], [0.892, 10.389, 9.92], [3.744, 5.001, 11.201], [0.152, 1.261, 8.549], [3.543, 0.896, 0.645], [10.185, 9.257, 11.094], [10.993, 8.146, 3.838], [7.063, 10.779, 3.388], [4.577, 6.191, 5.492], [4.301, 2.82, 2.24], [8.152, 3.567, 1.845], [5.344, 5.006, 2.573], [9.364, 2.926, 8.332], [2.937, 4.797, 2.161], [1.536, 10.786, 4.53], [10.611, 3.384, 0.837], [8.335, 7.541, 7.839], [7.49, 2.36, 3.892], [2.864, 6.223, 9.352], [7.864, 0.807, 8.649], [6.631, 10.184, 9.228], [4.284, 9.834, 8.143], [3.165, 9.504, 5.73], [0.974, 8.7, 1.875], [0.255, 3.626, 9.706], [0.694, 7.712, 9.838], [4.856, 8.89, 10.603], [4.64, 4.676, 9.084], [0.08, 5.247, 5.308], [1.414, 4.952, 0.376], [8.973, 3.967, 5.182], [1.988, 10.921, 7.6], [4.91, 3.85, 6.615], [2.557, 1.087, 9.767], [3.135, 9.114, 1.193], [9.109, 6.496, 4.716], [0.09, 0.845, 3.168], [7.249, 6.478, 1.896], [4.849, 0.251, 2.899], [2.4, 1.107, 3.004], [2.502, 4.843, 6.314], [10.294, 9.233, 8.489], [7.831, 2.11, 6.325], [8.367, 7.797, 0.074], [8.109, 10.132, 7.359], [6.499, 7.505, 5.947], [9.993, 7.945, 1.775], [6.732, 5.469, 7.59], [6.81, 1.472, 1.514], [8.261, 8.774, 3.875], [3.813, 3.984, 4.211], [2.754, 9.016, 3.501], [5.779, 7.741, 8.484], [9.462, 10.721, 3.679], [5.815, 7.227, 3.728], [1.699, 2.345, 0.313]], "P": [[8.554, 2.483, 5.032], [5.752, 6.423, 2.411], [7.863, 2.089, 2.298], [7.836, 6.357, 0.393]], "Si": [[1.401, 0.307, 8.947], [3.943, 4.686, 5.609], [9.954, 5.147, 4.545], [7.947, 2.253, 7.988], [9.577, 4.311, 1.6], [5.703, 4.281, 7.963], [6.834, 7.058, 7.49], [0.696, 3.564, 11.252], [0.944, 4.919, 6.642], [5.382, 9.166, 9.114], [10.982, 2.807, 8.436], [2.91, 9.624, 7.317], [11.175, 9.129, 9.829], [3.804, 1.305, 2.226], [9.534, 8.062, 4.579], [9.146, 8.884, 7.435], [4.693, 8.836, 0.916], [1.646, 7.038, 8.699]]}}, "structure_relaxed_by_dft": {"cubic_cell_side_angstrom": 11.235, "positions_angstrom": {"B": [[11.051, 8.23, 2.438], [2.237, 8.888, 2.181], [7.504, 10.767, 8.381], [2.704, 4.946, 0.908], [5.896, 10.704, 2.632], [3.719, 5.333, 9.886], [9.938, 0.738, 3.458], [2.619, 1.428, 11.067], [2.416, 9.715, 4.547], [8.228, 10.07, 3.562], [5.66, 6.918, 5.093], [4.003, 4.06, 2.825], [9.476, 8.328, 0.509], [1.299, 0.515, 3.574]], "O": [[9.183, 1.476, 2.4], [2.149, 8.233, 7.788], [9.564, 1.463, 4.814], [0.414, 3.462, 7.097], [10.162, 4.812, 2.941], [0.721, 6.031, 7.743], [9.117, 5.53, 0.571], [6.834, 5.785, 10.639], [4.909, 7.255, 1.438], [6.642, 3.061, 8.531], [5.771, 9.709, 1.671], [9.821, 8.673, 5.962], [0.918, 10.358, 9.907], [3.713, 5.023, 11.215], [0.158, 1.265, 8.546], [3.527, 0.868, 0.668], [10.094, 9.269, 11.016], [10.94, 8.063, 3.776], [7.052, 10.75, 3.379], [4.625, 6.163, 5.503], [4.285, 2.825, 2.213], [8.093, 3.578, 1.829], [5.362, 4.997, 2.552], [9.358, 2.958, 8.292], [2.937, 4.815, 2.224], [1.491, 10.71, 4.466], [10.548, 3.346, 0.795], [8.406, 7.476, 7.823], [7.409, 2.394, 3.889], [2.836, 6.235, 9.355], [7.932, 0.802, 8.595], [6.564, 10.239, 9.2], [4.264, 9.754, 8.085], [3.11, 9.433, 5.691], [0.946, 8.628, 1.805], [0.295, 3.647, 9.666], [0.64, 7.676, 9.828], [4.851, 8.852, 10.561], [4.619, 4.709, 9.088], [0.101, 5.225, 5.268], [1.388, 4.937, 0.444], [9.002, 3.901, 5.135], [1.985, 10.895, 7.565], [4.92, 3.827, 6.656], [2.576, 1.083, 9.734], [3.112, 9.09, 1.161], [9.068, 6.442, 4.708], [0.067, 0.945, 3.234], [7.239, 6.477, 1.851], [4.829, 0.262, 2.927], [2.387, 1.136, 3.032], [2.523, 4.852, 6.287], [10.32, 9.25, 8.417], [7.72, 2.197, 6.341], [8.31, 7.756, 11.227], [8.06, 10.047, 7.354], [6.554, 7.471, 5.945], [9.917, 7.912, 1.712], [6.755, 5.434, 7.605], [6.762, 1.474, 1.519], [8.224, 8.724, 3.838], [3.896, 3.946, 4.23], [2.703, 8.927, 3.461], [5.855, 7.739, 8.478], [9.466, 10.639, 3.549], [5.846, 7.19, 3.726], [1.706, 2.343, 0.31]], "P": [[8.467, 2.459, 5.041], [5.757, 6.414, 2.401], [7.799, 2.112, 2.302], [7.794, 6.322, 0.344]], "Si": [[1.413, 0.309, 8.921], [3.98, 4.665, 5.625], [9.94, 5.112, 4.506], [7.93, 2.277, 8.007], [9.531, 4.294, 1.558], [5.702, 4.273, 8.008], [6.89, 7.021, 7.49], [0.697, 3.555, 11.224], [0.962, 4.902, 6.604], [5.377, 9.149, 9.079], [10.974, 2.816, 8.407], [2.878, 9.576, 7.278], [11.138, 9.122, 9.796], [3.785, 1.311, 2.242], [9.494, 8.006, 4.544], [9.156, 8.854, 7.399], [4.674, 8.823, 0.906], [1.605, 7.013, 8.692]]}}, "run_times": ["melt and quench on the learned potential PET-MAD-S 1.6 (with VASP's single points, to correct its pressure), 6 runs (98 to 104 atoms): 3,946 to 10,470 s each on 4 vCPUs (AMD EPYC, Intel Xeon).", "r²SCAN+rVV10 relaxation in VASP, 6 runs (98 to 104 atoms): 273 to 914 s each on 16 vCPUs (AMD EPYC, Intel Xeon).", "r²SCAN response to a field in VASP, 4 runs (98 to 104 atoms): 724 to 1,487 s each on 16 vCPUs (AMD EPYC, Intel Xeon).", "r²SCAN+rVV10 force constants in VASP, 4 runs (98 to 104 atoms): 403 to 1,059 s each on 16 vCPUs (AMD EPYC, Intel Xeon).", "r²SCAN+rVV10 elastic constants in VASP, 6 runs (98 to 104 atoms): 632 to 1,538 s each on 16 vCPUs (AMD EPYC).", "HSE06 levels in VASP, 4 runs (98 to 104 atoms): 99 to 152 s each on 16 vCPUs (AMD EPYC, Intel Xeon).", "r²SCAN optical spectrum in VASP, 4 runs (98 to 104 atoms): 351 to 702 s each on 16 vCPUs (AMD EPYC, Intel Xeon).", "r²SCAN response to a field in VASP (again, by damped steps, as the Born charges had missed their sum rule), 2 runs (98 atoms): 2,031 to 2,431 s each on 16 vCPUs (AMD EPYC)."]}